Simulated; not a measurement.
{"formula": "Rb2NaSbCl6", "space_group": "P2_1/c", "property": "orbital make-up of the electronic states", "method": {"name": "r²SCAN+rVV10, with Löwdin's projections of the states", "program": "our DFT code", "known_error": "In our tests on 61 crystals, our DFT code and VASP agreed within 0.05 eV on a centre and 1 point on a share nine times in ten, but another choice of orbitals often changes a share by 10 to 60% of itself, and typically moves a centre by 0.1 eV, or by 0.3 for an early metal's d and 0.7 for a metal's p."}, "notes": ["Our DFT code projects the states on free atoms' orbitals, made orthogonal by Löwdin's method, and our own script averages over energy, so counts and shares are approximate.", "A shell's centre is the mean energy of the middle 80% of its filled states, over all its element's atoms, and its marks are the means around their 10% and 90% points. Its count includes its share of the bonds, so a formally empty shell has one too.", "Energies are from the valence-band top, and states are counted down to −17 eV. A shell may have gaps between its marks, so its centre is a mean and needn't be a level. Weight in a distant band can pull a mark far out, and the centre too.", "The shares of the highest filled and the lowest empty state are means over any states that are degenerate with them. Those within 0.3 eV can differ, since a flatter band nearby can outweigh that state.", "The rest of the states lies in shells that aren't named, such as most elements' outer s, or in no orbital, as between the atoms. Most metals' empty p shells aren't projected on, so their neighbours' counts and shares take in part of that weight.", "These states are calculated without spin–orbit coupling, which would split Rb 4p and Sb 5p.", "The remaining notes are on the crystal's structure and ground state.", "The gap of a halide in r²SCAN+rVV10 is typically 25 to 35% too narrow, by our tests.", "With spin–orbit coupling a gap in r²SCAN+rVV10 is usually too narrow, so it needn't be nearer the real one than the gap without."], "values": {"filled_shells": {"Rb 4p": {"electrons_per_atom": 6.0, "centre_eV": -9.44, "lower_mark_eV": -9.5, "upper_mark_eV": -9.4}, "Sb 5s": {"electrons_per_atom": 2.0, "centre_eV": -6.91, "lower_mark_eV": -11.9, "upper_mark_eV": -0.1}, "Sb 5p": {"electrons_per_atom": 1.9, "centre_eV": null, "lower_mark_eV": null, "upper_mark_eV": -3.8}, "Cl 3p": {"electrons_per_atom": 5.6, "centre_eV": -2.15, "lower_mark_eV": -3.8, "upper_mark_eV": -1.3}}, "shares_within_0.3_eV_of_the_valence_band_top_percent": {"Cl 3p": 74, "Sb 5s": 24, "the rest": 3}, "shares_within_0.3_eV_of_the_conduction_band_bottom_percent": {"Sb 5p": 59, "Cl 3p": 20, "the rest": 20}, "shares_of_the_highest_filled_state_percent": {"Cl 3p": 74, "Sb 5s": 24, "the rest": 2}, "shares_of_the_lowest_empty_state_percent": {"Sb 5p": 59, "Cl 3p": 17, "the rest": 24}}, "structure": {"cell": {"a": 7.288, "b": 7.558, "c": 12.796, "beta": 124.46}, "sites": [["Rb", "4e", 0.2321, 0.0612, 0.7501], ["Na", "2a", 0, 0, 0], ["Sb", "2d", 0.5, 0, 0.5], ["Cl", "4e", 0.1665, 0.1969, 0.4631], ["Cl", "4e", 0.2706, 0.7071, 0.4651], ["Cl", "4e", 0.3243, 0.0077, 0.2537]], "relaxed_in": "r²SCAN+rVV10", "starting_structure": "a calculated one from the Alexandria database"}, "ground_state": {"method": "r²SCAN+rVV10", "program": "our DFT code", "energy_above_hull_meV_per_atom": 9, "magnetic_order": "none"}, "notes_on_the_results": {"notes": ["Part of Sb 5p lies far down, among the s bands, which pull its lower mark down to −14.5 eV, and can pull its centre too, which comes out at −5.30 eV, so neither is given as a value.", "The highest energy at which Rb 4p holds most of the states is −9.37 eV, and the next band begins 0.80 eV above that."]}, "run_times": {"this_property": ["Our DFT code, r²SCAN+rVV10 single point with density of states (20 atoms, 48 k-points, 384-point k-mesh for the density of states): 2.0 min on 16 vCPUs (Intel Xeon)."]}}